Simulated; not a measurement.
{"formula": "Ti2Ni2Pd2InAl", "space_group": "P-4m2", "property": "plasma frequency and Fermi velocity", "method": {"name": "r²SCAN", "program": "The DFT code and BoltzTraP2 26.3.1", "known_error": "In our tests on 28 metals, its plasma frequencies missed the measured ones by 13% in the median and were mostly too high, most of all in the magnets Fe and FeSn, at 1.7 and 2.6 times the measured."}, "notes": ["BoltzTraP2 interpolated the bands from 168 irreducible k-points. The sums over the Fermi surface are at 300 K, without spin–orbit coupling. The plasma frequency is Drude's, unscreened. All electrons are taken to have one mean free path λ, which isn't calculated. Correlations that make electrons heavier are left out."], "values": {"plasma_frequency_eV": 3.68, "rms_fermi_velocity_1e5_m_per_s": 3.07, "resistivity_times_mean_free_path_1e-16_ohm_m2": 11.8, "lowest_plasma_frequency_eV": 3.62, "highest_plasma_frequency_eV": 3.79, "resistivity_times_mean_free_path_along_best_axis_1e-16_ohm_m2": 11.8, "resistivity_times_mean_free_path_along_worst_axis_1e-16_ohm_m2": 11.8}, "structure": {"cell": {"a": 4.29, "c": 6.32}, "sites": [["Ti", "1a", 0, 0, 0], ["Ti", "1c", 0.5, 0.5, 0.5], ["Ni", "2g", 0, 0.5, 0.2699], ["Pd", "2g", 0, 0.5, 0.7299], ["In", "1b", 0.5, 0.5, 0], ["Al", "1d", 0, 0, 0.5]], "relaxed_in": "r²SCAN", "starting_structure": "a calculated one from the Open Quantum Materials Database"}, "ground_state": {"method": "r²SCAN", "program": "dft", "energy_above_hull_meV_per_atom": 61, "magnetic_order": "none"}, "notes_on_the_results": {"notes": ["The plasma frequency is 3.62 eV in the ab plane and 3.79 along c, with a root mean square of 3.68. On their own k-mesh, these sums have 0.80 states per eV and atom at the Fermi level."]}, "run_times": {"this_property": ["r²SCAN single point with band energies, 2 runs (8 atoms, 392 k-points): 14 s (bands at 75 k-points) and 19 s (bands at 168 k-points) on 4 vCPUs (AMD EPYC).", "r²SCAN single point with band energies (8 atoms, 392 k-points, bands at 320 k-points): 18 s on 16 vCPUs (AMD EPYC).", "BoltzTraP2, band interpolation and Boltzmann transport, 2 runs (8 atoms, 6 bands): 3 s (75 irreducible k-points) and 4 s (168 irreducible k-points) on 4 vCPUs (AMD EPYC).", "Together these used 7.5 vCPU-minutes."]}}